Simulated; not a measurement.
{"formula": "Ti2VO3(PO4)", "space_group": "P1", "property": "magnetic ordering temperature, exchange couplings and magnons", "method": {"name": "r²SCAN+U (U = 1.4 eV on Ti and 1 eV on V) fit to collinear orders' energies, with a classical Monte Carlo", "program": "The DFT code and UppASD 6.0.2", "known_error": "On oxides and fluorides with a U it was mostly too low, and came within a quarter of the measured ordering temperature for 7 of 9 in our first test but only 1 of 11 in a second, where it gave 0.1 to 2 times the measured one, and it was far too high for a ferromagnetic iodide."}, "notes": ["The couplings are from the energies of collinear orders, with the relaxed crystal held. 23 runs were made, in cells of up to 44 atoms. The k-meshes have 20 to 40 points.", "The magnons are from linear spin-wave theory without anisotropy.", "The Curie–Weiss temperature is much rougher than an ordering temperature, and can have the wrong sign where couplings compete.", "A coupling's neighbours are the number of such pairs that an atom of its first site has, on average.", "With a U the couplings and magnons may still be too strong. Classical spins order too low, which can hide that in the temperature.", "An element's sites are numbered as they come in the structure.", "The remaining notes are on the crystal's structure and ground state.", "In our tests on oxides, the gap in r²SCAN with a U missed measured ones by 0.5 eV on average, and was about as often too wide as too narrow.", "r²SCAN+U can choose the wrong magnetic order, or give one to a crystal that really has none.", "With a U, an order of the d orbitals can distort a crystal far more than it really does."], "caution": "Some of these results are doubtful; see the notes after them.", "values": {"neel_temperature_K": 26, "mean_field_temperature_K": 47, "curie_weiss_temperature_K": 13, "model_keeps_the_order": true, "magnon_bandwidth_meV": 29, "fastest_magnon_speed_km_per_s": 2.5, "slowest_magnon_speed_km_per_s": 0.93, "mean_spins_with_what_they_induce_μB": {"Ti2": 1.0, "V": 3.0}, "chief_couplings": [{"pair": "Ti2–V", "distance_Å": 3.24, "neighbours": 1, "spins": "opposed", "J_meV": -2.28}, {"pair": "Ti2–V", "distance_Å": 3.33, "neighbours": 1, "spins": "parallel", "J_meV": 4.45}, {"pair": "Ti2–V", "distance_Å": 3.41, "neighbours": 1, "spins": "parallel", "J_meV": 4.44}, {"pair": "Ti2–V", "distance_Å": 5.29, "neighbours": 1, "spins": "parallel", "J_meV": 0.78}, {"pair": "Ti2–V", "distance_Å": 5.35, "neighbours": 1, "spins": "opposed", "J_meV": 0.39}, {"pair": "V–V", "distance_Å": 5.39, "neighbours": 2, "spins": "opposed", "J_meV": -0.67}]}, "structure": {"cell": {"a": 4.878, "b": 5.327, "c": 5.385, "alpha": 106.62, "beta": 97.4, "gamma": 97.36}, "sites": [["Ti", "1a", 0, 0, 0], ["Ti", "1a", 0.392, 0.568, 0.9552], ["V", "1a", 0.4057, 0.9381, 0.572], ["P", "1a", 0.8146, 0.476, 0.4774], ["O", "1a", 0.0729, 0.675, 0.6699], ["O", "1a", 0.2, 0.8309, 0.1857], ["O", "1a", 0.214, 0.2047, 0.8417], ["O", "1a", 0.6297, 0.6276, 0.3385], ["O", "1a", 0.6302, 0.8616, 0.8862], ["O", "1a", 0.6463, 0.3296, 0.6298], ["O", "1a", 0.9483, 0.289, 0.2767]], "relaxed_in": "r²SCAN+U (U = 1.4 eV on Ti and 1 eV on V)", "starting_structure": "a calculated one from the Open Quantum Materials Database"}, "ground_state": {"method": "r²SCAN+U", "program": "dft", "energy_above_hull_meV_per_atom": 57, "magnetic_order": "antiferromagnetic"}, "notes_on_the_results": {"notes": ["They are fitted to E = −Σ J e·e over pairs of unit vectors, so a positive J favours parallel spins. There are 16 couplings, out to 6.7 Å, which take in those of longer bonds. Of the couplings, 10 are too small to tell from none, and taken as none. The fit has no separate term for 4 bonds within that reach, the shortest at 5.92 Å, so their couplings are either missing or taken in by others. The fit misses the energies by 0.40 meV per spin, where those energies span 12 meV per spin. With only 7 of the couplings it misses by 0.57, so the others may be standing in for something else, and the results are rough.", "All of one atom's couplings add up to: Ti2 +11.6, V +12.9 meV. In such a sum each counts as positive where it favours this order. In the model, parallel spins lie 2.6 meV per spin above this order, with the structure held.", "In the model this order is stable against every small turn, so no spiral, canting or other order lies lower.", "With the same couplings, quantum spins that all had one S would have mean-field and Curie–Weiss temperatures (S + 1)/S times as large as these classical ones. But the model's moments differ in size, and if the real spins do too, no such factor holds.", "The remaining notes are on the crystal's structure and ground state.", "The crystal's relaxation began in space group Cm with 11 atoms in the primitive cell, and didn't keep that symmetry."]}, "run_times": {"this_property": ["r²SCAN+U single point, 23 runs (spin-polarised): from 15 s (22 atoms, 40 k-points) to 64 s (44 atoms, 36 k-points) on 16 vCPUs (AMD EPYC), summing to 13 min.", "UppASD, classical Heisenberg Monte Carlo temperature scan with the model's ground state and spin waves (4 spins and 12 couplings per cell, supercells of some thousands of spins): 54 s on 16 vCPUs (AMD EPYC).", "Together these used 3.8 vCPU-hours."]}}